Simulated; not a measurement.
{"formula": "Cs2CuNbSe4", "space_group": "Fddd", "property": "each d shell's own U and V, and the gap and moments with them", "method": {"name": "linear response for U and V, starting from the crystal as relaxed in r²SCAN+rVV10", "program": "dft", "settings": {"element": "Nb"}, "run_in": "PBEsol+U+V", "as_run": ["The DFT code calculated U and V by linear response in PBEsol, without spin and with no atom moved, and repeated that until they were self-consistent."], "by_quantity": ["band gap: PBEsol with its own U and V"], "in_general": "U, the repulsion within a d shell, and V, that with the ligands' p shells, come from their occupations' response to shifted levels, self-consistently in PBEsol, on the ground state's structure and magnetic order. A U belongs to its functional and orbitals, here the 2+ ions'. Gaps missed measured ones by 0.7 eV on average. A 3d oxide's valence top can be falsely O p, as in LiCoO₂. The DFT code calculates the states, their responses and each U and V. Our own scripts take means, gaps and orbitals' shares from its outputs, and the middle of any V that it gives only as a range.", "caveats": ["U and V are calculated, but the orbitals on which they act were chosen here partly for giving gaps nearer to some measured ones, perhaps including this crystal's."]}, "notes": ["The DFT code calculated U and V by linear response in PBEsol, without spin and with no atom moved, and repeated that until they were self-consistent.", "The d shell is full on Cu, which gets no U, since a full shell barely responds."], "values": {"mean_U_by_linear_response_in_eV": 3.18, "mean_V_to_the_ligands_by_linear_response_in_eV": 0.43, "band_gap_by_PBEsol+U+V_in_eV": 1.98, "largest_moment_of_an_atom_by_PBEsol+U+V_in_μB": 0, "d_share_of_the_valence-band_top_by_PBEsol+U+V_in_%": 31}, "structure": {"origin_choice": 2, "cell": {"a": 5.773, "b": 14.454, "c": 25.259}, "sites": [["Cs", "16g", 0.125, 0.125, 0.4461], ["Cu", "8a", 0.125, 0.125, 0.125], ["Nb", "8b", 0.125, 0.125, 0.625], ["Se", "32h", 0.1219, 0.2796, 0.9295]], "relaxed_in": "r²SCAN+rVV10", "starting_structure": "a measured one from the Crystallography Open Database"}, "notes_on_the_results": {"notes": ["U: Nb 3.18 eV. V: Nb–Se 0.43 eV at 2.41 Å.", "Raising the d levels of one Nb atom drives electrons out of its shell at 0.814 per eV with the potential held, and at 0.226 once the other electrons have responded. U is roughly the difference of those two rates' reciprocals.", "Occupations of the natural d orbitals, out of 1: Nb, 3.59 electrons, 0.40 × 3, 0.32, 0.28 of each spin.", "Band gap: U and V give 1.98 eV, the same U alone gives 1.85 eV, and plain PBEsol gives 1.64 eV.", "Within 0.3 eV of the k-mesh's band edges, the valence band is 65% Se p and 30% Cu d, and the conduction band 57% Nb d, 23% Se p, 5% Cu d and 16% other orbitals. Here d is counted on the 2+ ions' orbitals, and the other orbitals are all the rest, such as s bands and the other cations' empty shells."]}, "run_times": {"this_calculation": ["PBEsol+U+V self-consistent Hubbard parameters by DFPT with ground states and bands (16 atoms, 5 k-points, 5-point q-mesh): 4.9 min on 16 vCPUs (AMD EPYC)."]}}